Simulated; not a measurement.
{"formula": "RbKPb2As2", "space_group": "P3m1", "property": "spin–orbit splittings at the band edges", "method": {"name": "r²SCAN with spin–orbit coupling", "program": "dft", "known_error": "In our tests on 11 semiconductors with no atom heavier than tellurium, r²SCAN's split-off energies were typically 5% under the measured ones (in Carrier and Wei, arXiv:cond-mat/0403409), while its gaps are usually too narrow, and its spin splittings have had only one test against measurement (Sakano et al., arXiv:1205.3005)."}, "notes": ["The bands, and so the gap, were made self-consistent with spin–orbit coupling, with no atom moved.", "Coordinates of k are in the reciprocal axes of the conventional cell.", "The remaining notes are on the crystal's structure and ground state.", "The ground state's two gaps alone don't show whether spin–orbit coupling has inverted the bands.", "Without spin–orbit coupling, the gap in r²SCAN+rVV10 of a compound of Pb, Bi or Po can be far wider than the real one, as it is in PbTe and Bi₂Te₃.", "With spin–orbit coupling a gap in r²SCAN+rVV10 is usually too narrow, unless the bands are inverted, so it needn't be nearer the real one than the gap without."], "caution": "Some of these results are doubtful; see the notes after them.", "structure": {"cell": {"a": 4.286, "c": 12.649}, "sites": [["Rb", "1a", 0, 0, 0], ["K", "1b", "1/3", "2/3", 0.5006], ["Pb", "1c", "2/3", "1/3", 0.2283], ["Pb", "1c", "2/3", "1/3", 0.7143], ["As", "1a", 0, 0, 0.3354], ["As", "1b", "1/3", "2/3", 0.8209]], "relaxed_in": "r²SCAN+rVV10", "starting_structure": "a calculated one from the Open Quantum Materials Database"}, "values": {"r²SCAN_gap_without_the_coupling_eV": 0.57, "r²SCAN_gap_with_the_coupling_eV": 0.36, "valence_top_at": "near k = (0.04, 0.04, 0)", "conduction_bottom_at": "near k = (0.02, 0.02, 0)", "valence_spin_splitting_meV": 140, "conduction_spin_splitting_meV": 270, "conduction_spin_splitting_coefficient_α_eV_Å": 2.3}, "ground_state": {"method": "r²SCAN+rVV10", "program": "dft", "energy_above_hull_meV_per_atom": 0, "magnetic_order": "none"}, "notes_on_the_results": {"notes": ["In so narrow a gap the coupling may have inverted the bands, which this calculation doesn't check.", "Without the coupling, neither edge is a threefold level that lies clear of the other bands, so no split-off energy is given.", "Spins at the valence edge: the band's two branches lie 137 meV apart. The edge lies 0.122 Å⁻¹ from Γ, where time reversal makes them meet, and 376 meV higher than the band there. That is more than the splitting, so the edge has been moved by something else, and no linear coefficient describes it. Close to Γ the band's branches part by 2αk, with α of 0.62 eV Å across [0 0 1] and next to nothing along it, which doesn't count as the edge's.", "Spins at the conduction edge: the band's two branches lie 269 meV apart. The edge lies 0.061 Å⁻¹ from Γ, where time reversal makes them meet, and 86 meV lower than the band there. Near Γ they part by 2αk, with a linear coefficient α of 2.29 eV Å across [0 0 1] and next to nothing along it. The spins circle round the point at right angles to k, in Rashba's pattern. Their component along any one axis makes up at most 50% of their squared length, with each direction of k weighted by its splitting squared. Rashba's pattern makes up 100% of the spins' squared length, with the same weights."]}, "run_times": {"this_property": ["r²SCAN single point, 2 runs (6 atoms): 7 s (225 k-points) and 10 s (54 k-points) on 4 vCPUs.", "r²SCAN single point with band energies, 4 runs (6 atoms, 144 k-points): from 8 s (bands at 20 k-points) to 35 s (bands at 123 k-points) on 4 vCPUs, summing to 61 s.", "r²SCAN+SOC single point with band energies (6 atoms, 144 k-points, with a search for the band edges over many further k-points): 11 s on 16 vCPUs (AMD EPYC).", "Together these used 8.1 vCPU-minutes."]}}